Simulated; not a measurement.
{"formula": "Cu2CdSiSe2S2", "space_group": "C2", "property": "point defect", "of": {"defect": "S on Se's site"}, "method": {"name": "r²SCAN supercell at one k-point, searched from several starting structures in PBEsol, corrected for its size, and set against HSE06's band edges", "program": "VASP 6.6.1, with our DFT code for the band edges and the permittivity, and pydefect 0.10.1 for the correction"}, "notes": ["Charges from +2 to −2 were calculated, in a supercell of 48 atoms whose images lie 10.3 Å apart. There, at one mean-value k-point, away from Γ, VASP relaxed 17 defect structures with PBEsol, and then, with r²SCAN, the best at each charge that the defect held. A relaxation stops, often at its first step in the second functional, once it is predicted to gain under 4 meV more in the first or 8 meV in the second, and that gain is counted. One that runs out of steps may have up to 50 meV left. The size correction (after Kumagai and Oba) uses a static permittivity of 9.6 to 10.7 by axis.", "An electron that might trap itself beside it wasn't sought. Only the nearest neighbours are listed, so longer bonds may be left out.", "The remaining notes are on the crystal's structure and ground state.", "r²SCAN puts Cu's and Ag's filled d levels too high, so such a compound's gap is typically 0.6 to 1.1 eV too narrow, and can close."], "caution": "Some of these results are doubtful; see the notes after them.", "values": {"host_band_gap_eV": 1.86, "stable_charges": [0], "transition_levels": [], "formation_energy_with_fermi_level_at_valence_band_top_eV": {"0": 0.06}, "formation_energy_with_fermi_level_in_mid_gap_eV": 0.06, "growth_for_these_energies": {"favours_the_defect": "most", "chemical_potentials_from_elements_at_0_K_eV": {"S": -0.99, "Se": -0.63}, "in_equilibrium_with": ["the phases into which the crystal would decompose, in its place", "solid CdSe from the Materials Project", "solid Cu₄Si from our own calculations", "solid Cd₄SiSe₆ from the Materials Project", "solid Cu₅Si₂S₇ (structure by analogy)", "solid Cu₂CdSiSe₄ from the Materials Project"]}}, "structure": {"cell": {"a": 11.878, "b": 5.59, "c": 5.598, "beta": 117.18}, "sites": [["Cu", "4c", 0.2504, 0, 0.2791], ["Cd", "2a", 0, 0.4972, 0], ["Si", "2b", 0, 0.018, 0.5], ["Se", "4c", 0.1342, 0.7866, 0.8546], ["S", "4c", 0.1269, 0.2277, 0.4059]], "relaxed_in": "r²SCAN", "starting_structure": "a calculated one from the Open Quantum Materials Database"}, "ground_state": {"method": "r²SCAN", "program": "our DFT code", "energy_above_hull_meV_per_atom": 12, "magnetic_order": "none"}, "notes_on_the_results": {"notes": ["Aligned by the mean electrostatic potential, HSE06's valence-band top lies 0.65 eV below r²SCAN's, and its conduction-band bottom 0.13 eV above r²SCAN's, whose gap is 1.08 eV with the supercell's settings. Unless it is said below, a deep level stays put while those edges move, so its depth changes by that edge's shift.", "The defect is neutral at every Fermi level, with no level in the gap.", "At a charge of 0, it has 1 Si at 2.16 Å, 2 Cu at 2.31 Å and 1 Cd at 2.58 Å, where Se had 1 Si at 2.29 Å, 2 Cu at 2.44 Å and 1 Cd at 2.65 Å.", "These energies put the crystal 12 meV per atom above its competing phases of other formulas, which is within the functional's error, so it is taken as level with them, which narrows the chemical potentials' range or fixes them.", "With the Fermi level at the valence-band top, the formation energy is 5.36 eV at a charge of −2. By these runs that charge is never stable, and in a larger cell the defect may not keep it."], "on_the_method": {"known_error": "This sort of defect wasn't checked systematically, but donors' levels deeper than 0.1 eV were 0.4 eV from measured ones on average, and anion vacancies' 0.6 eV; formation energies were 0.5 eV off for Schottky and Frenkel pairs, nearly all in halides, and a like calculation of neutral oxygen vacancies was 0.8 eV off."}}, "run_times": {"this_property": ["Our DFT code, r²SCAN single point (8 atoms, 60 k-points): 9 s on 4 vCPUs (Intel Xeon 6975P-C).", "Our DFT code, HSE06 single point with band energies (8 atoms, 5×5×5 k-mesh, bands at 2 k-points): 2.1 min on 16 vCPUs (AMD EPYC).", "Our DFT code, r²SCAN single point with band energies (8 atoms, 128 k-points, bands at 4 k-points): 16 s on 4 vCPUs (AMD EPYC).", "Our DFT code, r²SCAN DFPT Γ-point phonons, permittivity and Born charges with their ground state (8 atoms, 128 k-points, 363-point k-mesh for the density and further k-points of its own for the field's response): 6.0 min on 4 vCPUs (Intel Xeon 6975P-C).", "pydefect, finite-size charge corrections, 14 runs: 2 to 4 s each on 4 vCPUs (AMD EPYC), summing to 45 s.", "Its runs, timed or not, include those on the perfect crystal, and any on an element, but not those behind its hull of competing phases."]}}